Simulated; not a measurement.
{"material": "amorphous AlBO₃ on InAs", "family": "amorphous insulators on silicon, germanium and other cubic channels", "design": {"channel": "InAs", "host": "B", "guest": "Al", "share": 0.5, "nitrogen": 0}, "what": "one periodic stack of amorphous AlBO₃ and InAs(001), with two interfaces", "formula": "Al38In48As40B38O126", "method": "A stack is periodic, with two abrupt interfaces on InAs(001), and has no native oxide, interlayer, hydrogen or fixed charge. Both of the channel's faces end in In. The insulator has just enough extra anions to take the electrons of the faces' cut bonds. The insulator was melted and quenched between the faces by the learned potential PET-MAD, with every mass set to 25 u, under restraints that keep the channel whole, its back bonds free of anions, the anions apart and the film unpolarised. Then r²SCAN relaxed it for up to about eight steps at one k-point, with the channel's inner planes held, and lined up the two sides by the potentials at their atoms. The insulator's edges are medians over 6 cells of the glass alone, which PET-MAD quenched and r²SCAN relaxed. They are from PBE0 with 1/ε∞ of exact exchange, in one snapshot of PET-MAD's zero-point and 300 K vibrations. The channel's edges are HSE06's at r²SCAN's lattice, with the valence edge raised as spin–orbit coupling raises r²SCAN's. The code is our DFT code, but for the channel's lattice and spin–orbit shift and the glass's ε∞, which are VASP's.", "check_against_measurements": {"summary": "This method failed its check, against internal photoemission from one group on 12 channels and photoemission from seven groups on silicon. Between channels, a change in the insulator's conduction edge over the channel's valence edge was 0.68 eV off (root mean square), where 0.5 was allowed and predicting no change gives 0.70. A change of insulator was 0.69 eV off for electrons, against 0.64, and 0.87 for holes, against 0.92. Without silica, both were about twice as far off as predicting no change. Against internal photoemission, the conduction edges of insulators other than silica lay 0.5 eV too low on silicon, on average, and 0.5 eV too high on germanium. Barriers for holes were 0.7 eV too high on average, and Al₂O₃'s and HfO₂'s on silicon 0.9 to 2.3 eV too high. Nine of the alloy channels weren't compared, SiGe among them. The channel's gap, which the barrier for electrons subtracts, is unchecked, as are the density, the permittivity and the bonds.", "properties": {}}, "caveats": ["The potential feels no long-range field, and it sets where the ions near the interface end up, and so the interface's dipole. Melting eight pairs again in r²SCAN moved their mean barriers by up to 0.7 eV, and the standard errors leave that out.", "A stack has a gap if r²SCAN gives it over 0.3 eV at its one k-point. The others are averaged in, and the mean is unsound if they are the majority.", "By our own rule, a cell is partly crystallised if its cations' strongest Bragg peak is over half a perfect crystal's. Glassy ones have 0.15 to 0.4 of it, and some lie between.", "The hybrid's gaps of these glasses can miss those of real films by about 2 eV either way. Silica's is 9.9 eV against a measured 8.9 (Afanas'ev and Stesmans, 2000)."], "against_photoemission": "This very pair wasn't compared. In the check's Al₂O₃ on InAs, the insulator's conduction edge over the channel's valence edge is 0.26 eV above one group's measured value, and the barrier for holes is 0.80 eV above what follows from that group's gap of the insulator. This design may miss by another amount.", "this_stack": {"electron_barrier_ev": 4.272, "hole_barrier_ev": 3.975, "r2scan_gap_at_one_k_point_ev": 1.29}, "mean_of_all_stacks": {"electron_barrier_ev": 4.861, "hole_barrier_ev": 3.383, "percent_with_a_gap": 100.0}, "partly_crystallised": false, "strongest_bragg_peak_of_the_cations": 0.113, "mean_atom_of_the_channel_faces": {"bonds_to_insulator_anions": 2.312, "bonds_to_insulator_cations": 0.375, "bonds_along_the_face": 0.0, "share_with_under_four_bonds": 0.0}, "largest_force_left_ev_angstrom": 0.078, "quench_ps": 14.4, "structure_from_learned_potential": {"lattice_angstrom": [[12.219, 0.0, 0.0], [0.0, 12.219, 0.0], [0.0, 0.0, 35.157]], "sites_fractional": [["In", 0.9978, 0.9824, 0.4151], ["In", 0.2434, 0.2562, 0.4281], ["In", 0.0004, 0.5221, 0.4376], ["In", 0.2474, 0.7333, 0.4304], ["In", 0.4976, 0.02, 0.4421], ["In", 0.7241, 0.2084, 0.4308], ["In", 0.4874, 0.4861, 0.448], ["In", 0.7618, 0.7814, 0.4282], ["As", 0.1129, 0.3882, 0.3884], ["As", 0.3735, 0.1244, 0.3912], ["As", 0.1343, 0.8593, 0.3824], ["As", 0.3922, 0.6198, 0.3925], ["As", 0.6218, 0.3751, 0.3983], ["As", 0.8751, 0.1309, 0.3846], ["As", 0.6088, 0.8845, 0.3928], ["As", 0.8728, 0.6318, 0.3905], ["In", 0.0049, 0.2575, 0.3451], ["In", 0.2543, 0.0025, 0.3458], ["In", 0.9949, 0.7432, 0.3438], ["In", 0.2539, 0.5039, 0.3491], ["In", 0.5, 0.2527, 0.3488], ["In", 0.7432, 0.9968, 0.3469], ["In", 0.5012, 0.7505, 0.3476], ["In", 0.7482, 0.4979, 0.3496], ["As", 0.125, 0.125, 0.3041], ["As", 0.375, 0.375, 0.3041], ["As", 0.125, 0.625, 0.3041], ["As", 0.375, 0.875, 0.3041], ["As", 0.625, 0.125, 0.3041], ["As", 0.875, 0.375, 0.3041], ["As", 0.625, 0.625, 0.3041], ["As", 0.875, 0.875, 0.3041], ["In", 0.0, 0.0, 0.2607], ["In", 0.25, 0.25, 0.2607], ["In", 0.0, 0.5, 0.2607], ["In", 0.25, 0.75, 0.2607], ["In", 0.5, 0.0, 0.2607], ["In", 0.75, 0.25, 0.2607], ["In", 0.5, 0.5, 0.2607], ["In", 0.75, 0.75, 0.2607], ["As", 0.125, 0.375, 0.2172], ["As", 0.375, 0.125, 0.2172], ["As", 0.125, 0.875, 0.2172], ["As", 0.375, 0.625, 0.2172], ["As", 0.625, 0.375, 0.2172], ["As", 0.875, 0.125, 0.2172], ["As", 0.625, 0.875, 0.2172], ["As", 0.875, 0.625, 0.2172], ["In", 0.0, 0.25, 0.1738], ["In", 0.25, 0.0, 0.1738], ["In", 0.0, 0.75, 0.1738], ["In", 0.25, 0.5, 0.1738], ["In", 0.5, 0.25, 0.1738], ["In", 0.75, 0.0, 0.1738], ["In", 0.5, 0.75, 0.1738], ["In", 0.75, 0.5, 0.1738], ["As", 0.125, 0.125, 0.1303], ["As", 0.375, 0.375, 0.1303], ["As", 0.125, 0.625, 0.1303], ["As", 0.375, 0.875, 0.1303], ["As", 0.625, 0.125, 0.1303], ["As", 0.875, 0.375, 0.1303], ["As", 0.625, 0.625, 0.1303], ["As", 0.875, 0.875, 0.1303], ["In", 0.9884, 0.0163, 0.0869], ["In", 0.2503, 0.2514, 0.086], ["In", 0.9919, 0.5093, 0.0881], ["In", 0.2505, 0.752, 0.0879], ["In", 0.5008, 0.0038, 0.0861], ["In", 0.7464, 0.2529, 0.0862], ["In", 0.5055, 0.4999, 0.0868], ["In", 0.7517, 0.7502, 0.0852], ["As", 0.128, 0.3911, 0.0452], ["As", 0.3816, 0.1337, 0.0424], ["As", 0.1161, 0.8818, 0.0499], ["As", 0.3967, 0.6458, 0.0454], ["As", 0.6044, 0.3556, 0.0429], ["As", 0.8805, 0.1531, 0.0376], ["As", 0.6367, 0.8931, 0.0396], ["As", 0.8573, 0.6094, 0.0433], ["In", 0.9985, 0.3023, 0.9946], ["In", 0.2542, 0.9914, 0.0112], ["In", 0.0014, 0.738, 0.013], ["In", 0.2579, 0.5247, 0.0101], ["In", 0.4885, 0.2408, 0.9847], ["In", 0.7765, 0.0094, 0.9951], ["In", 0.4906, 0.7909, 0.9981], ["In", 0.723, 0.4214, 0.9876], ["O", 0.0266, 0.2251, 0.5246], ["O", 0.3957, 0.0092, 0.4903], ["O", 0.7951, 0.2494, 0.9112], ["O", 0.9072, 0.7105, 0.9576], ["B", 0.6848, 0.131, 0.6827], ["Al", 0.7498, 0.5192, 0.5993], ["B", 0.0389, 0.4954, 0.6732], ["B", 0.1215, 0.7364, 0.8754], ["B", 0.5049, 0.4572, 0.8674], ["Al", 0.9643, 0.1874, 0.5662], ["Al", 0.7796, 0.7613, 0.6526], ["O", 0.1723, 0.6372, 0.793], ["O", 0.6126, 0.5176, 0.5816], ["O", 0.5472, 0.3741, 0.8482], ["B", 0.8929, 0.9594, 0.4803], ["B", 0.9194, 0.4381, 0.8147], ["O", 0.8922, 0.3974, 0.854], ["O", 0.4358, 0.0528, 0.762], ["B", 0.6938, 0.6235, 0.4921], ["O", 0.7914, 0.0913, 0.6786], ["Al", 0.1288, 0.2192, 0.6257], ["O", 0.4634, 0.7113, 0.6051], ["Al", 0.6636, 0.7937, 0.9125], ["O", 0.5045, 0.2103, 0.5013], ["O", 0.2422, 0.8537, 0.4664], ["O", 0.742, 0.2663, 0.8275], ["O", 0.0862, 0.2486, 0.4594], ["O", 0.3814, 0.4514, 0.6121], ["O", 0.4805, 0.0946, 0.9467], ["O", 0.5752, 0.8815, 0.5663], ["O", 0.0092, 0.704, 0.776], ["O", 0.9208, 0.6625, 0.5537], ["O", 0.9432, 0.8803, 0.7596], ["B", 0.2091, 0.8275, 0.7118], ["O", 0.4305, 0.454, 0.895], ["O", 0.0774, 0.6379, 0.8603], ["O", 0.7803, 0.8474, 0.9327], ["Al", 0.9922, 0.4242, 0.595], ["O", 0.3799, 0.9975, 0.6851], ["B", 0.9944, 0.6835, 0.6739], ["Al", 0.0438, 0.1418, 0.8232], ["O", 0.051, 0.5611, 0.9406], ["B", 0.5733, 0.2895, 0.5099], ["B", 0.8889, 0.7013, 0.5872], ["B", 0.6281, 0.4013, 0.7419], ["B", 0.2561, 0.2734, 0.7355], ["B", 0.7576, 0.3337, 0.795], ["B", 0.4733, 0.8831, 0.8836], ["O", 0.8418, 0.9488, 0.5133], ["O", 0.3596, 0.6354, 0.8144], ["O", 0.1707, 0.2927, 0.7585], ["O", 0.7316, 0.5551, 0.522], ["Al", 0.8807, 0.5422, 0.5298], ["Al", 0.3828, 0.1424, 0.5097], ["O", 0.6713, 0.3392, 0.77], ["B", 0.2709, 0.5772, 0.8055], ["O", 0.2429, 0.0598, 0.9547], ["O", 0.0927, 0.1419, 0.6625], ["O", 0.6778, 0.2673, 0.524], ["O", 0.7559, 0.8989, 0.6752], ["Al", 0.2481, 0.4945, 0.467], ["O", 0.8918, 0.8816, 0.9859], ["O", 0.4794, 0.2219, 0.7384], ["O", 0.6002, 0.0619, 0.6911], ["Al", 0.1168, 0.9909, 0.5756], ["O", 0.0767, 0.4697, 0.559], ["O", 0.6595, 0.8064, 0.6211], ["O", 0.1764, 0.4231, 0.5036], ["O", 0.758, 0.698, 0.4775], ["O", 0.1684, 0.7352, 0.9096], ["Al", 0.3916, 0.1019, 0.7176], ["O", 0.5958, 0.7206, 0.9508], ["O", 0.1839, 0.9725, 0.5338], ["O", 0.8243, 0.1629, 0.5496], ["O", 0.8817, 0.8918, 0.449], ["O", 0.0989, 0.178, 0.974], ["O", 0.8156, 0.7376, 0.7732], ["O", 0.4474, 0.5673, 0.5499], ["Al", 0.0413, 0.5238, 0.893], ["Al", 0.37, 0.0015, 0.9398], ["O", 0.0213, 0.4954, 0.6352], ["Al", 0.6437, 0.5482, 0.676], ["B", 0.1139, 0.891, 0.8231], ["O", 0.6863, 0.6969, 0.878], ["O", 0.4726, 0.7971, 0.8608], ["O", 0.9314, 0.7946, 0.6049], ["O", 0.8961, 0.5565, 0.8262], ["O", 0.2192, 0.27, 0.5547], ["B", 0.1349, 0.7314, 0.7704], ["Al", 0.1605, 0.2725, 0.5078], ["B", 0.4436, 0.3316, 0.7376], ["O", 0.0346, 0.448, 0.804], ["O", 0.1542, 0.6732, 0.9954], ["Al", 0.1589, 0.3655, 0.8004], ["O", 0.3746, 0.9004, 0.9767], ["O", 0.1466, 0.2454, 0.831], ["O", 0.5283, 0.1789, 0.8042], ["O", 0.5402, 0.5359, 0.9592], ["O", 0.0652, 0.7459, 0.6519], ["O", 0.5216, 0.5792, 0.6519], ["Al", 0.1026, 0.2669, 0.879], ["O", 0.1464, 0.8451, 0.7885], ["O", 0.2761, 0.2097, 0.4855], ["B", 0.3054, 0.3874, 0.6208], ["O", 0.3524, 0.1275, 0.5579], ["O", 0.3894, 0.9465, 0.8949], ["B", 0.2566, 0.172, 0.5675], ["O", 0.3377, 0.356, 0.7337], ["Al", 0.5833, 0.5185, 0.5311], ["B", 0.6609, 0.8815, 0.5908], ["O", 0.7474, 0.9504, 0.5876], ["O", 0.6474, 0.0814, 0.4536], ["Al", 0.0343, 0.5976, 0.811], ["Al", 0.5933, 0.2412, 0.8413], ["O", 0.6702, 0.689, 0.6778], ["O", 0.3578, 0.8147, 0.5363], ["B", 0.1667, 0.4808, 0.5385], ["Al", 0.4794, 0.5603, 0.6026], ["O", 0.73, 0.5122, 0.861], ["Al", 0.9738, 0.187, 0.4801], ["O", 0.86, 0.4556, 0.5738], ["O", 0.2729, 0.1787, 0.7166], ["Al", 0.1707, 0.6412, 0.9473], ["Al", 0.8464, 0.263, 0.8657], ["O", 0.6563, 0.2758, 0.9584], ["Al", 0.4587, 0.804, 0.5671], ["O", 0.8958, 0.5484, 0.8964], ["B", 0.6597, 0.5962, 0.8656], ["O", 0.1786, 0.7408, 0.7341], ["O", 0.2926, 0.5615, 0.9516], ["O", 0.6338, 0.8717, 0.7423], ["B", 0.7217, 0.209, 0.9361], ["B", 0.6219, 0.6079, 0.9543], ["O", 0.7301, 0.5708, 0.9548], ["Al", 0.5897, 0.0618, 0.9146], ["O", 0.9392, 0.9652, 0.6735], ["O", 0.9359, 0.4936, 0.4888], ["O", 0.9618, 0.2529, 0.7249], ["Al", 0.4849, 0.6847, 0.8297], ["B", 0.4849, 0.1462, 0.7722], ["O", 0.5465, 0.399, 0.5058], ["O", 0.5182, 0.4149, 0.7387], ["Al", 0.4121, 0.4796, 0.9426], ["Al", 0.0666, 0.9487, 0.7594], ["O", 0.583, 0.6013, 0.4863], ["Al", 0.8922, 0.5655, 0.9474], ["O", 0.8893, 0.7096, 0.6784], ["B", 0.0354, 0.813, 0.6222], ["O", 0.9756, 0.0453, 0.5741], ["B", 0.8443, 0.5124, 0.8622], ["O", 0.6035, 0.1528, 0.879], ["B", 0.9167, 0.7766, 0.7682], ["B", 0.8316, 0.9861, 0.6758], ["O", 0.6682, 0.2409, 0.6789], ["O", 0.254, 0.5464, 0.549], ["O", 0.9692, 0.0442, 0.4728], ["Al", 0.2889, 0.9099, 0.508], ["O", 0.9606, 0.1775, 0.7864], ["O", 0.3891, 0.3708, 0.9736], ["O", 0.5469, 0.5709, 0.8591], ["O", 0.8024, 0.6547, 0.6085], ["O", 0.1022, 0.403, 0.8859], ["O", 0.2312, 0.3232, 0.6318], ["O", 0.7115, 0.0925, 0.9431], ["O", 0.8865, 0.3401, 0.6725], ["O", 0.8483, 0.3922, 0.7877], ["O", 0.5797, 0.913, 0.9023], ["O", 0.1435, 0.9231, 0.7136], ["B", 0.9714, 0.3282, 0.6968], ["O", 0.3063, 0.8186, 0.6922], ["Al", 0.059, 0.0307, 0.6875], ["O", 0.5884, 0.7022, 0.7976], ["O", 0.1579, 0.5913, 0.4487], ["B", 0.3909, 0.8896, 0.6844], ["Al", 0.6787, 0.7717, 0.7708], ["B", 0.9893, 0.1741, 0.7493], ["O", 0.3311, 0.4056, 0.4412], ["O", 0.0103, 0.2784, 0.6013], ["O", 0.6884, 0.4505, 0.7126], ["Al", 0.8411, 0.0076, 0.5577], ["O", 0.1067, 0.8355, 0.8559], ["O", 0.1696, 0.1826, 0.91], ["O", 0.9736, 0.1911, 0.8646], ["O", 0.8896, 0.4293, 0.9718], ["O", 0.0367, 0.5921, 0.6923], ["Al", 0.6208, 0.9214, 0.698], ["B", 0.3511, 0.5613, 0.5298], ["O", 0.082, 0.9993, 0.8148], ["O", 0.0381, 0.0766, 0.7366], ["B", 0.8576, 0.8124, 0.9573], ["B", 0.1667, 0.1455, 0.9458], ["Al", 0.7501, 0.3538, 0.6761], ["O", 0.498, 0.8449, 0.6757], ["O", 0.1829, 0.1183, 0.5932], ["O", 0.8304, 0.2242, 0.4842], ["O", 0.3561, 0.5615, 0.4911], ["B", 0.7743, 0.2176, 0.5186], ["O", 0.721, 0.4642, 0.6443], ["O", 0.2544, 0.4691, 0.8097], ["Al", 0.5494, 0.731, 0.6473], ["O", 0.0574, 0.3995, 0.6938], ["O", 0.1036, 0.8914, 0.6105]]}, "structure_after_r2scan": {"lattice_angstrom": [[12.219, 0.0, 0.0], [0.0, 12.219, 0.0], [0.0, 0.0, 35.157]], "sites_fractional": [["In", 0.9945, 0.9734, 0.4172], ["In", 0.2388, 0.2429, 0.4291], ["In", 0.9979, 0.508, 0.4384], ["In", 0.2436, 0.7193, 0.4312], ["In", 0.4999, 0.0134, 0.4448], ["In", 0.7238, 0.202, 0.432], ["In", 0.4826, 0.4731, 0.4474], ["In", 0.7581, 0.7667, 0.4285], ["As", 0.1125, 0.379, 0.3894], ["As", 0.3753, 0.1168, 0.3924], ["As", 0.1352, 0.8551, 0.3843], ["As", 0.3905, 0.6109, 0.3929], ["As", 0.622, 0.3686, 0.3989], ["As", 0.8745, 0.1235, 0.3859], ["As", 0.6069, 0.8768, 0.3942], ["As", 0.8758, 0.6243, 0.3907], ["In", 0.0009, 0.2526, 0.3456], ["In", 0.2521, 0.9997, 0.3466], ["In", 0.9945, 0.7429, 0.3445], ["In", 0.2498, 0.499, 0.3493], ["In", 0.4976, 0.2493, 0.3496], ["In", 0.7394, 0.9918, 0.3479], ["In", 0.4977, 0.7465, 0.3482], ["In", 0.7465, 0.4954, 0.3498], ["As", 0.125, 0.125, 0.3041], ["As", 0.375, 0.375, 0.3041], ["As", 0.125, 0.625, 0.3041], ["As", 0.375, 0.875, 0.3041], ["As", 0.625, 0.125, 0.3041], ["As", 0.875, 0.375, 0.3041], ["As", 0.625, 0.625, 0.3041], ["As", 0.875, 0.875, 0.3041], ["In", 0.0, 0.0, 0.2607], ["In", 0.25, 0.25, 0.2607], ["In", 0.0, 0.5, 0.2607], ["In", 0.25, 0.75, 0.2607], ["In", 0.5, 0.0, 0.2607], ["In", 0.75, 0.25, 0.2607], ["In", 0.5, 0.5, 0.2607], ["In", 0.75, 0.75, 0.2607], ["As", 0.125, 0.375, 0.2172], ["As", 0.375, 0.125, 0.2172], ["As", 0.125, 0.875, 0.2172], ["As", 0.375, 0.625, 0.2172], ["As", 0.625, 0.375, 0.2172], ["As", 0.875, 0.125, 0.2172], ["As", 0.625, 0.875, 0.2172], ["As", 0.875, 0.625, 0.2172], ["In", 0.0, 0.25, 0.1738], ["In", 0.25, 0.0, 0.1738], ["In", 0.0, 0.75, 0.1738], ["In", 0.25, 0.5, 0.1738], ["In", 0.5, 0.25, 0.1738], ["In", 0.75, 0.0, 0.1738], ["In", 0.5, 0.75, 0.1738], ["In", 0.75, 0.5, 0.1738], ["As", 0.125, 0.125, 0.1303], ["As", 0.375, 0.375, 0.1303], ["As", 0.125, 0.625, 0.1303], ["As", 0.375, 0.875, 0.1303], ["As", 0.625, 0.125, 0.1303], ["As", 0.875, 0.375, 0.1303], ["As", 0.625, 0.625, 0.1303], ["As", 0.875, 0.875, 0.1303], ["In", 0.9909, 0.0128, 0.0869], ["In", 0.2524, 0.2481, 0.0863], ["In", 0.9931, 0.5062, 0.0879], ["In", 0.2503, 0.7505, 0.0885], ["In", 0.5049, 0.9986, 0.0865], ["In", 0.7483, 0.2504, 0.0861], ["In", 0.5091, 0.4949, 0.0871], ["In", 0.7548, 0.745, 0.0854], ["As", 0.1244, 0.3807, 0.0456], ["As", 0.3809, 0.124, 0.0434], ["As", 0.1109, 0.8717, 0.0495], ["As", 0.394, 0.6379, 0.0468], ["As", 0.5982, 0.3433, 0.0439], ["As", 0.8783, 0.1424, 0.0375], ["As", 0.6346, 0.8817, 0.0398], ["As", 0.8521, 0.5989, 0.0432], ["In", 0.9961, 0.2888, 0.9952], ["In", 0.2533, 0.9796, 0.0134], ["In", 0.9962, 0.727, 0.0124], ["In", 0.2526, 0.5179, 0.0128], ["In", 0.4856, 0.2197, 0.9846], ["In", 0.7757, 0.9929, 0.9964], ["In", 0.4875, 0.7757, 0.9992], ["In", 0.717, 0.401, 0.9879], ["O", 0.022, 0.2063, 0.5263], ["O", 0.3917, 0.9894, 0.491], ["O", 0.7935, 0.226, 0.9132], ["O", 0.9009, 0.6927, 0.957], ["B", 0.688, 0.0984, 0.6841], ["Al", 0.7498, 0.4956, 0.6012], ["B", 0.0377, 0.4669, 0.674], ["B", 0.1153, 0.7125, 0.8765], ["B", 0.4972, 0.4307, 0.8695], ["Al", 0.9628, 0.1619, 0.5675], ["Al", 0.7809, 0.7296, 0.6561], ["O", 0.1663, 0.6117, 0.7952], ["O", 0.6134, 0.4969, 0.5828], ["O", 0.5418, 0.3469, 0.8512], ["B", 0.8866, 0.9423, 0.4817], ["B", 0.9119, 0.4133, 0.8162], ["O", 0.8856, 0.3722, 0.8555], ["O", 0.4144, 0.0207, 0.7716], ["B", 0.6903, 0.5995, 0.4919], ["O", 0.7956, 0.0601, 0.6801], ["Al", 0.1258, 0.1957, 0.6273], ["O", 0.4653, 0.6863, 0.6063], ["Al", 0.6542, 0.7693, 0.9137], ["O", 0.4959, 0.1893, 0.4962], ["O", 0.2348, 0.8317, 0.4699], ["O", 0.7376, 0.2395, 0.8291], ["O", 0.0781, 0.2332, 0.4604], ["O", 0.3794, 0.4264, 0.6137], ["O", 0.4768, 0.0733, 0.9469], ["O", 0.5759, 0.8628, 0.5716], ["O", 0.0037, 0.68, 0.7783], ["O", 0.9169, 0.6362, 0.5545], ["O", 0.94, 0.8565, 0.7623], ["B", 0.2063, 0.7982, 0.7138], ["O", 0.4192, 0.4288, 0.8959], ["O", 0.069, 0.6145, 0.8618], ["O", 0.7693, 0.8271, 0.9336], ["Al", 0.9892, 0.3992, 0.5958], ["O", 0.3843, 0.9627, 0.693], ["B", 0.9999, 0.6562, 0.6757], ["Al", 0.0399, 0.117, 0.8245], ["O", 0.0449, 0.5412, 0.9421], ["B", 0.5678, 0.2611, 0.5102], ["B", 0.8937, 0.6744, 0.589], ["B", 0.6215, 0.363, 0.742], ["B", 0.2431, 0.2399, 0.7377], ["B", 0.7522, 0.3056, 0.7963], ["B", 0.4633, 0.857, 0.8868], ["O", 0.8367, 0.9256, 0.5147], ["O", 0.3535, 0.6102, 0.8162], ["O", 0.1601, 0.2717, 0.7598], ["O", 0.7294, 0.5319, 0.5219], ["Al", 0.8772, 0.5172, 0.5303], ["Al", 0.3755, 0.123, 0.5094], ["O", 0.6658, 0.3065, 0.7712], ["B", 0.2652, 0.5517, 0.8074], ["O", 0.2401, 0.0443, 0.9567], ["O", 0.0928, 0.1131, 0.6631], ["O", 0.6646, 0.2247, 0.5274], ["O", 0.7586, 0.8667, 0.6792], ["Al", 0.244, 0.4797, 0.4683], ["O", 0.888, 0.8644, 0.9848], ["O", 0.4651, 0.1787, 0.7411], ["O", 0.6054, 0.0282, 0.692], ["Al", 0.1185, 0.9676, 0.5784], ["O", 0.0742, 0.4471, 0.5605], ["O", 0.6614, 0.7782, 0.6244], ["O", 0.1725, 0.4056, 0.5045], ["O", 0.7527, 0.6734, 0.476], ["O", 0.1653, 0.7111, 0.91], ["Al", 0.3713, 0.0627, 0.7261], ["O", 0.5871, 0.6986, 0.9525], ["O", 0.1878, 0.9472, 0.5374], ["O", 0.8224, 0.1359, 0.5514], ["O", 0.8777, 0.8776, 0.4495], ["O", 0.0969, 0.1651, 0.9746], ["O", 0.8105, 0.7164, 0.7778], ["O", 0.4454, 0.5394, 0.5514], ["Al", 0.0347, 0.5011, 0.895], ["Al", 0.3644, 0.9827, 0.9411], ["O", 0.0157, 0.4694, 0.6363], ["Al", 0.6402, 0.5175, 0.6778], ["B", 0.1105, 0.8666, 0.8246], ["O", 0.6793, 0.6703, 0.8801], ["O", 0.4625, 0.7663, 0.8661], ["O", 0.9446, 0.7642, 0.6053], ["O", 0.8883, 0.5315, 0.8275], ["O", 0.2141, 0.2527, 0.5556], ["B", 0.1295, 0.7055, 0.7726], ["Al", 0.1539, 0.2554, 0.5086], ["B", 0.4342, 0.2892, 0.7372], ["O", 0.0276, 0.4235, 0.8055], ["O", 0.1487, 0.6601, 0.9956], ["Al", 0.1515, 0.3421, 0.8019], ["O", 0.3706, 0.8852, 0.979], ["O", 0.141, 0.2219, 0.8321], ["O", 0.5229, 0.1528, 0.8071], ["O", 0.5332, 0.512, 0.959], ["O", 0.072, 0.7209, 0.6549], ["O", 0.5201, 0.5513, 0.6531], ["Al", 0.0977, 0.2442, 0.8801], ["O", 0.1437, 0.8192, 0.7902], ["O", 0.2674, 0.1901, 0.4862], ["B", 0.3027, 0.3637, 0.6227], ["O", 0.3508, 0.1136, 0.5582], ["O", 0.3797, 0.9221, 0.8969], ["B", 0.2536, 0.1553, 0.5679], ["O", 0.3292, 0.3163, 0.732], ["Al", 0.5819, 0.4938, 0.5323], ["B", 0.6643, 0.8556, 0.5948], ["O", 0.7548, 0.9189, 0.591], ["O", 0.6544, 0.0674, 0.4526], ["Al", 0.0269, 0.5725, 0.8129], ["Al", 0.5897, 0.2157, 0.8437], ["O", 0.6709, 0.657, 0.6801], ["O", 0.3649, 0.7935, 0.5375], ["B", 0.1639, 0.4601, 0.54], ["Al", 0.478, 0.5351, 0.6036], ["O", 0.7233, 0.4861, 0.8627], ["Al", 0.9658, 0.1734, 0.4818], ["O", 0.8567, 0.4304, 0.5746], ["O", 0.2532, 0.1376, 0.7232], ["Al", 0.1655, 0.6202, 0.9484], ["Al", 0.8418, 0.2377, 0.8675], ["O", 0.6536, 0.2537, 0.9597], ["Al", 0.4611, 0.7834, 0.5699], ["O", 0.8894, 0.5247, 0.8976], ["B", 0.6529, 0.5697, 0.8677], ["O", 0.1728, 0.7131, 0.7361], ["O", 0.2866, 0.5404, 0.9534], ["O", 0.6284, 0.8427, 0.7452], ["B", 0.7186, 0.1861, 0.9376], ["B", 0.6134, 0.5858, 0.9551], ["O", 0.7225, 0.5507, 0.9556], ["Al", 0.5867, 0.0367, 0.9163], ["O", 0.9415, 0.9331, 0.6753], ["O", 0.9329, 0.471, 0.4891], ["O", 0.9585, 0.2246, 0.7257], ["Al", 0.4771, 0.6588, 0.8333], ["B", 0.4718, 0.1124, 0.7779], ["O", 0.55, 0.3716, 0.5084], ["O", 0.5113, 0.3695, 0.7371], ["Al", 0.4037, 0.4558, 0.9436], ["Al", 0.0643, 0.9235, 0.761], ["O", 0.5789, 0.5769, 0.4875], ["Al", 0.8848, 0.5475, 0.9485], ["O", 0.8948, 0.6826, 0.6802], ["B", 0.0425, 0.7876, 0.6249], ["O", 0.9768, 0.0198, 0.5749], ["B", 0.8375, 0.4874, 0.8637], ["O", 0.6048, 0.1264, 0.8805], ["B", 0.9119, 0.7539, 0.7715], ["B", 0.8342, 0.9541, 0.6783], ["O", 0.6697, 0.2085, 0.6805], ["O", 0.2514, 0.5246, 0.5509], ["O", 0.9603, 0.0299, 0.4751], ["Al", 0.2902, 0.8871, 0.5102], ["O", 0.9568, 0.1492, 0.7873], ["O", 0.3837, 0.3456, 0.9738], ["O", 0.5402, 0.5437, 0.8614], ["O", 0.8072, 0.6294, 0.6114], ["O", 0.0948, 0.3803, 0.8873], ["O", 0.2285, 0.2995, 0.6338], ["O", 0.7075, 0.0702, 0.9447], ["O", 0.8828, 0.3146, 0.674], ["O", 0.8412, 0.3666, 0.789], ["O", 0.5707, 0.8892, 0.904], ["O", 0.1442, 0.896, 0.7156], ["B", 0.9682, 0.3002, 0.6978], ["O", 0.3044, 0.7858, 0.6945], ["Al", 0.0598, 0.0023, 0.6886], ["O", 0.5818, 0.6789, 0.8018], ["O", 0.1548, 0.5768, 0.4498], ["B", 0.3919, 0.8549, 0.6887], ["Al", 0.6731, 0.7464, 0.775], ["B", 0.9851, 0.1459, 0.7502], ["O", 0.3282, 0.3913, 0.4426], ["O", 0.0073, 0.2535, 0.6028], ["O", 0.6814, 0.4174, 0.7137], ["Al", 0.8413, 0.9812, 0.5595], ["O", 0.1007, 0.8117, 0.8572], ["O", 0.1664, 0.1599, 0.9103], ["O", 0.969, 0.1665, 0.8658], ["O", 0.8837, 0.4123, 0.9727], ["O", 0.0413, 0.5629, 0.6935], ["Al", 0.6215, 0.8898, 0.7003], ["B", 0.3484, 0.5399, 0.5314], ["O", 0.0804, 0.9748, 0.8159], ["O", 0.0341, 0.0488, 0.7374], ["B", 0.85, 0.7938, 0.957], ["B", 0.1641, 0.1285, 0.9468], ["Al", 0.7466, 0.3242, 0.6769], ["O", 0.4975, 0.8118, 0.6785], ["O", 0.1818, 0.0991, 0.5938], ["O", 0.823, 0.2098, 0.4875], ["O", 0.352, 0.5456, 0.4929], ["B", 0.767, 0.1904, 0.5212], ["O", 0.718, 0.4359, 0.6454], ["O", 0.2491, 0.4432, 0.8108], ["Al", 0.5504, 0.7014, 0.649], ["O", 0.0562, 0.3693, 0.6939], ["O", 0.1075, 0.8714, 0.6147]]}, "definitions": "The barrier for holes is the channel's valence edge less the insulator's, and that for electrons is the insulator's conduction edge less the channel's. By our own rule, the glass's valence edge passes over one filled level for every 20 anions, which in oxides usually puts it 0.2 to 0.7 eV under the highest, and with nitrogen can put it further. Its conduction edge passes over up to as many empty levels that are spread over fewer than ten atoms.", "run_times": ["r²SCAN and HSE06 on the channel's crystal in our DFT code (8 atoms): 52 s on 16 vCPUs (AMD EPYC).", "melt, quench and vibrations of the glass with PET-MAD, 6 runs (130 atoms): 977 to 2,703 s each on 4 vCPUs (AMD EPYC, Intel Xeon).", "r²SCAN relaxation of the glass in our DFT code, 6 runs (130 atoms): 220 to 573 s each on 16 vCPUs (AMD EPYC, Intel Xeon).", "levels of the glass in our DFT code, once with HSE06 and twice with dielectric-dependent PBE0, 6 runs (130 atoms): 246 to 554 s each on 16 vCPUs (AMD EPYC, Intel Xeon).", "melt and quench of the insulator on the channel with PET-MAD, 10 runs (290 atoms): 828 to 1,614 s each on 16 vCPUs (AMD EPYC, Intel Xeon).", "r²SCAN relaxation of the stack in our DFT code, 10 runs (290 atoms): 211 to 567 s each on 16 vCPUs (AMD EPYC, Intel Xeon)."]}